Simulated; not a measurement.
{"formula": "OsSi", "space_group": "P2_13", "property": "surface energy and band edges", "of": {"face": "(1 0 0)", "termination": "Os, with Si at 0.20 Å beneath it as cut"}, "method": {"name": "r²SCAN on a slab, with HSE06 for the band edges that are marked so", "program": "dft", "known_error": "In our tests on ten faces, ionisation energies were on average 0.4 eV off in HSE06 and 0.8 in r²SCAN, and up to 1.1 and 1.7 too low (MgO), and seven faces' affinities 0.3 and 0.4 eV off on average, and up to 0.9 and 1.2; the surface energy is untested."}, "notes": ["The band edges given are the crystal's own.", "The surface stress is rough: in our test on one face of a metal, it went from 0.8 to 1.9 N/m with the mesh and the thickness.", "The slab is bare and stoichiometric. A learned potential (PET-OMat) chose its cut and starting positions, from which r²SCAN relaxed it, with its middle held. A reconstruction may have been missed.", "The remaining notes are on the crystal's structure and ground state.", "In an intermetallic compound, boride, carbide or silicide of a transition metal, the gap in r²SCAN can be too wide as well as too narrow.", "With spin–orbit coupling a gap in r²SCAN is usually too narrow, so it needn't be nearer the real one than the gap without."], "caution": "Some of these results are doubtful; see the notes after them.", "values": {"surface_energy_J_per_m2": 2.42, "ionisation_energy_eV": 4.9, "electron_affinity_eV": 4.28, "ionisation_energy_hse06_eV": 4.94, "electron_affinity_hse06_eV": 3.8, "work_function_eV": 4.81, "gap_at_face_eV": 0.0, "tensile_surface_stress_averaged_over_directions_N_per_m": 4.7, "outer_atoms_move_out_from_slab_middle_A": {"Os": -0.34}}, "structure": {"cell": {"a": 4.758}, "sites": [["Os", "4a", 0.1264, 0.1264, 0.1264], ["Si", "4a", 0.4145, 0.4145, 0.4145]], "relaxed_in": "r²SCAN", "starting_structure": "a measured one from the Crystallography Open Database", "slab": {"atoms": 40, "thickness_A": 23.8, "surface_cell": {"a": 4.76, "b": 4.76, "gamma": 90.0}}}, "ground_state": {"method": "r²SCAN", "program": "dft", "energy_above_hull_meV_per_atom": 0, "magnetic_order": "none"}, "notes_on_the_results": {"notes": ["The face has states of its own at the Fermi level. Moments or a larger reconstruction could open a gap and lower the energy.", "The band edges in HSE06 rest on its gap for the crystal, of 1.14 eV. In our tests on eight semiconductors of Ru or Ir, HSE06's gaps were 0.3 eV wider than measured on average, and r²SCAN's were the nearer in six.", "HSE06 was run on a mesh that is coarse for a slab with no gap, so its band edges are less sure.", "The cut breaks 26.5 Os–Si (2.37 to 2.77 Å) bonds per nm², besides 17.7 Os–Os (2.91 Å) contacts, for the two new faces together.", "The values leave out spin–orbit coupling, which takes the crystal's gap from 0.61 to 0.29 eV, and can move both band edges."]}, "run_times": {"this_property": ["The learned potential PET-OMat, first guess at the structure, which DFT may not use (8 atoms): 10 s on 4 vCPUs (Intel Xeon).", "The learned potential PET-OMat, screening and relaxations of candidate slabs, 3 runs (at most 128 atoms): from 25 s (1 face) to 3.4 min (8 faces) on 16 vCPUs (AMD EPYC), summing to 4.7 min.", "r²SCAN relaxation in a fixed cell (32 atoms, 20 k-points, cell with vacuum, 7 steps): 7.2 min on 4 vCPUs (AMD EPYC 7R43).", "r²SCAN relaxation in a fixed cell (32 atoms, 48 k-points, cell with vacuum, 5 steps): 71 s on 16 vCPUs (AMD EPYC).", "r²SCAN single point, 4 runs: from 46 s (8 atoms, 2,160 k-points) to 2.5 min (32 atoms, 108 k-points, cell with vacuum) on 4 vCPUs, summing to 6.5 min.", "r²SCAN relaxation in a fixed cell, 10 runs (cell with vacuum): from 18 s (32 atoms, 16 k-points, 8 steps) to 8.5 min (96 atoms, 24 k-points, 8 steps) on 16 vCPUs (Intel Xeon), summing to 19 min.", "r²SCAN single point, 13 runs: from 23 s (48 atoms, 25 k-points, cell with vacuum) to 7.5 min (96 atoms, 45 k-points, cell with vacuum) on 16 vCPUs (Intel Xeon), summing to 28 min.", "r²SCAN single point, 5 runs: from 21 s (8 atoms, 325 k-points) to 56 s (16 atoms, 195 k-points) on 4 vCPUs (Intel Xeon), summing to 3.1 min.", "HSE06 single point with band energies (8 atoms, 128 k-points, bands at 3 k-points): 14 s on 16 vCPUs (AMD EPYC).", "r²SCAN single point with band energies, 2 runs (8 atoms, bands at 1 k-point): 5 s (128 k-points) and 6 s (250 k-points) on 4 vCPUs (Intel Xeon).", "HSE06 single point, 4 runs (cell with vacuum): from 1.7 min (24 atoms, 25 k-points) to 6.7 min (64 atoms, 6 k-points) on 16 vCPUs (Intel Xeon), summing to 13 min.", "Together these used 19 vCPU-hours.", "These runs were for 4 cuts of its faces together."]}}